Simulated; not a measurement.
{"formula": "Y3CoIn3Sn2", "space_group": "P-62m", "property": "magnetic ground state among collinear orders", "method": {"name": "r²SCAN", "program": "dft", "known_error": "On metals of V to Ni other than oxides and halides in our tests, it told rightly whether a magnet has a net moment or is an antiferromagnet in 82 of 96, made strong magnets' net moments 14% too large on average, and gave moments to 13 of 22 that have no magnetic order. Its competing phases and elements may have used any of our builds. Put on one zero, their energies agreed within 0.13 meV per atom in nine of ten, but about one magnetic run in fifty ended in another state."}, "notes": ["The moments are spins alone, and a site's is that within a sphere whose radius is about 0.4 of its atom's shortest bond.", "The values with spin–orbit coupling rest on a further run, with no atom moved and the spins started along c. All the others leave it out.", "r²SCAN puts the magnetic metals Cr, Fe and Co too low in energy beside many of their compounds, so one that has been made can seem unstable, most of all where that element is among its competing phases.", "Plain r²SCAN's moments in the antiferromagnetic metals that we tested were about right where the measured ones are large, but 1 to 2 μB too high where those are about 2 μB or less. Plain r²SCAN also gives moments, small or large, to many metals that have no magnetic order."], "caution": "Some of these results are doubtful; see the notes after them.", "values": {"magnetic_order": "antiferromagnetic", "kind_of_order_is_decided_in_this_method": true, "net_moment_μB_per_formula_unit": 0.0, "site_moments_μB": {"Y": [0.05, -0.05], "Co": [1.3, -1.3]}, "with_spin_orbit": {"sizes_of_spin_moments_μB": {"Co": 1.29}}, "without_it_on_the_same_k_points": {"sizes_of_spin_moments_μB": {"Co": 1.3}}, "list_of_orders": [{"order": "spins opposed in all of the Co–Co pairs at 4.35 Å and 1/3 at 7.54 Å", "energy_meV_per_magnetic_atom": -39}, {"order": "the ground state's order (spins opposed in all of the Co–Co pairs at 4.35 Å and none at 7.54 Å)", "energy_meV_per_magnetic_atom": -34}, {"order": "spins opposed in all of the Co–Co pairs at 4.35 Å and 2/3 at 7.54 Å", "energy_meV_per_magnetic_atom": -21}, {"order": "parallel spins", "energy_meV_per_magnetic_atom": 0}]}, "structure": {"cell": {"a": 7.554, "c": 4.331}, "sites": [["Y", "3f", 0.3839, 0, 0], ["Co", "1a", 0, 0, 0], ["In", "3g", 0.7675, 0, 0.5], ["Sn", "2d", "1/3", "2/3", 0.5]], "relaxed_in": "r²SCAN", "starting_structure": "a calculated one from the Alexandria database"}, "ground_state": {"method": "r²SCAN", "program": "dft", "energy_above_hull_meV_per_atom": 24}, "notes_on_the_results": {"notes": ["By their coarse meshes of k-points, the list's energies can be several meV off.", "Spins are opposed in all of the Co–Co pairs at 4.33 Å. The spins form alternating (001) layers, 4.3 Å apart.", "This is the lowest state found from six collinear starts. The list's distances and energies, per Co, are from rougher runs with fewer k-points, on the structure relaxed from parallel spins. With the two compared states relaxed and with the full k-points, this state lies 51 meV per Co below parallel spins. The order that is lowest in the list ends 7.3 meV per Co above this one. The list leaves out further states, from +22 up."]}}